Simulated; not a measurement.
{"material": "R-3m MoB₂(10-14) on P-6m2 WC(10-11)", "family": "joints between two conductors", "design": {"substrate": "WC", "film": "MoB2", "fit": 1}, "method": "One abrupt interface between two stoichiometric slabs in vacuum, at 0 K, with the film strained to the substrate. Indices are on the axes of each space group's standard setting. Each crystal was relaxed beforehand in r²SCAN+rVV10 in VASP. The learned potential PET-MAD ranked its faces and endings, and with D3 chose the arrangement, and but for magnetic metals and some other magnets set the film's thinning and inner displacements and each slab's far face, which DFT holds as they are. r²SCAN+rVV10 in our DFT code (PAW, 480 eV, dipole correction) relaxed up to 6 Å on each side of the interface, and the same atoms of each slab alone, for up to three pairs of endings. The values are those of the pair with the highest work of separation less the cost of its two cuts, which is the potential's less what the bare slabs gain in DFT.", "check_against_measurements": {"summary": "The works were compared with published values for 30 pairs. The 6 pairs of solid elements, whose values rest on estimated surface energies, were 0.27 J/m² off (root mean square), but the 24 of a metal on a carbide, nitride or boride, mostly measured as liquid drops and then raised by 28% (the median by which the solid metals' calculated surface energies exceed their liquids' measured surface tensions), were 1.3 J/m² too high on average, and their differences hardly beat predicting none (1.15 against 1.26 J/m²). The work functions of 41 faces, nearly all of elements, were 0.31 eV off, and 0.11 eV too low on average. Works between other compounds, and the distance, are unchecked. About a fifth of the library was added after this comparison: most of its magnets, ordered alloys and semimetals, every crystal of over 24 atoms, and those with Pr, Nd or a noble gas.", "properties": {"work of separation": {"bar": "missed, with an error in a change of 1.18 J/m², against a bar of 0.45 and 1.44 for predicting no change", "least_change_taken_as_resolved": "1.45 J/m²"}, "contact potential": {"bar": "missed, with an error in a change of 0.41 eV, against a bar of 0.30 and 0.82 for predicting no change", "least_change_taken_as_resolved": "0.45 eV"}}}, "warnings": ["Nothing tests how far the two crystals would react in time, or whether this interface could be grown. Other faces, endings or oxygen contents can give very different values."], "substrate": {"formula": "WC", "space_group": "P-6m2", "lattice_lengths_A": [2.905, 2.905, 2.833], "face": "(10-11)", "cells_in_the_ending": 1, "outer_planes_before_relaxing": "W, C at 0.3 Å, W at 1.9 Å, C at 2.2 Å", "on_the_relaxed_bare_face": "each element's outermost atom lies at a depth of 0.0 Å for W and 0.2 Å for C", "bare_work_function_eV": 4.25}, "film": {"formula": "MoB2", "space_group": "R-3m", "lattice_lengths_A": [3.009, 3.009, 20.905], "face": "(10-14)", "cells_in_the_ending": 1, "outer_planes_before_relaxing": "MoB₂, MoB₂ at 1.0 Å, MoB₂ at 2.4 Å", "on_the_relaxed_bare_face": "each element's outermost atom lies at a depth of 0.0 Å for B and 0.1 Å for Mo", "note": "The lattice lengths are the unstrained crystal's, and the bare levels the strained film's.", "bare_work_function_eV": 4.95}, "fit": "1 cell of MoB₂(10-14) on 2 of WC(10-11), with [1-210] along [1-210], in 22.0 Å² and 58 atoms; the film is strained by −2.7% and −3.5% in the plane and +1.4% along its normal", "values": {"work_of_separation_J_per_m2": 4.92, "shortest_distance_across_A": 2.18, "contact_potential_eV": 0.7}, "standard_errors": {}, "definitions": {"work_of_separation_J_per_m2": "The energy to part the interface into two relaxed slabs, with the film still strained.", "shortest_distance_across_A": "The shortest distance between an atom of the substrate and one of the film.", "contact_potential_eV": "The film's work function less the substrate's, on the bare faces that join."}, "search": ["the learned potential PET-MAD, with D3's dispersion, relaxed 32 placings, and has a work of separation of 5.23 J/m² for this one", "WC ends, before relaxing and in one cell of its face, in W, C at 0.3 Å, W at 1.9 Å, C at 2.2 Å", "MoB₂ ends, before relaxing and in one cell of its face, in MoB₂, MoB₂ at 1.0 Å, MoB₂ at 2.4 Å"], "other_endings": [], "bonding": "shortest distance across 2.18 Å (Mo–C, the film's atom first); contacts within 1.17 times their covalent radii and 0.7 Å of both atoms' shortest: Mo–C 4.5 per nm² at 2.18 Å, B–W 18.2 per nm² at 2.19–2.53 Å", "structure": {"cell_A": [[2.905, 0.0, 0.0], [0.0, 7.577, 0.0], [0.0, 0.0, 38.4]], "symbols": "C W C W C W C W C W C W C W C W C W C W C W C W C W C W B Mo B B Mo B B Mo B B Mo B B Mo B B Mo B B Mo B B Mo B B Mo B B Mo B", "substrate_atoms": 28, "positions_from_the_learned_potential_A": [[2.9, 2.94, 7.31], [1.45, 1.4, 7.59], [2.9, 0.86, 9.15], [2.9, 3.02, 9.44], [1.45, 2.51, 11.04], [0.0, 0.9, 11.35], [1.45, 0.39, 12.93], [1.45, 2.57, 13.24], [2.9, 2.07, 14.82], [1.45, 0.44, 15.12], [1.45, 3.73, 16.74], [2.9, 2.12, 17.04], [1.45, 1.59, 18.58], [0.0, 7.53, 18.83], [1.45, 6.73, 7.31], [0.0, 5.19, 7.59], [1.45, 4.65, 9.15], [1.45, 6.81, 9.44], [2.9, 6.3, 11.04], [1.45, 4.69, 11.35], [2.9, 4.18, 12.93], [2.9, 6.35, 13.24], [1.45, 5.84, 14.82], [2.9, 4.23, 15.14], [2.9, 7.51, 16.64], [1.45, 5.88, 17.03], [2.9, 5.4, 18.59], [1.45, 3.79, 18.99], [1.45, 3.9, 30.9], [2.9, 2.21, 30.96], [1.45, 0.51, 31.09], [2.9, 0.05, 30.45], [1.45, 5.98, 30.05], [2.9, 4.27, 30.16], [2.9, 2.92, 28.81], [1.45, 1.17, 28.75], [2.9, 7.01, 28.69], [1.45, 6.66, 27.87], [2.9, 4.87, 27.78], [1.45, 3.11, 27.71], [1.45, 1.79, 26.45], [2.9, 0.03, 26.38], [1.45, 5.83, 26.32], [2.9, 5.49, 25.5], [1.45, 3.72, 25.42], [2.9, 1.97, 25.37], [2.9, 0.66, 24.14], [1.45, 6.45, 24.05], [2.9, 4.69, 23.91], [1.45, 4.36, 23.07], [2.9, 2.59, 23.06], [1.45, 0.85, 23.1], [1.45, 7.08, 21.9], [2.9, 5.34, 21.62], [1.45, 3.58, 21.44], [2.9, 3.18, 20.65], [1.45, 1.42, 20.79], [2.9, 7.37, 21.01]], "relaxed_positions_A": [[2.9, 2.94, 7.31], [1.45, 1.4, 7.59], [2.9, 0.86, 9.15], [2.9, 3.02, 9.44], [1.45, 2.51, 11.04], [0.0, 0.9, 11.35], [1.45, 0.39, 12.93], [1.45, 2.57, 13.24], [2.9, 2.06, 14.82], [1.45, 0.45, 15.11], [1.45, 3.72, 16.71], [2.9, 2.13, 17.03], [1.45, 1.6, 18.6], [-0.0, 7.53, 18.83], [1.45, 6.73, 7.31], [0.0, 5.19, 7.59], [1.45, 4.65, 9.15], [1.45, 6.81, 9.44], [2.9, 6.3, 11.04], [1.45, 4.69, 11.35], [2.9, 4.18, 12.93], [2.9, 6.35, 13.24], [1.45, 5.85, 14.81], [2.9, 4.23, 15.12], [2.9, 7.54, 16.65], [1.45, 5.89, 16.99], [2.9, 5.41, 18.49], [1.45, 3.83, 18.92], [1.45, 3.94, 30.94], [2.9, 2.26, 31.0], [1.45, 0.55, 31.13], [2.9, 0.09, 30.49], [1.45, 6.02, 30.09], [2.9, 4.32, 30.2], [2.9, 2.96, 28.84], [1.45, 1.22, 28.79], [2.9, 7.05, 28.73], [1.45, 6.7, 27.91], [2.91, 4.91, 27.82], [1.45, 3.16, 27.75], [1.45, 1.83, 26.49], [2.9, 0.07, 26.41], [1.45, 5.87, 26.36], [2.9, 5.54, 25.53], [1.45, 3.76, 25.45], [2.9, 2.01, 25.4], [2.9, 0.73, 24.15], [1.45, 6.52, 24.08], [2.9, 4.73, 23.95], [1.45, 4.4, 23.11], [2.9, 2.63, 23.03], [1.45, 0.9, 23.12], [1.45, 7.16, 21.9], [2.9, 5.43, 21.7], [1.45, 3.68, 21.44], [2.9, 3.28, 20.64], [1.45, 1.51, 20.77], [2.9, 7.44, 21.02]], "largest_force_eV_per_A": 0.046}, "run_times": ["structure search with the learned potential PET-MAD and D3 (58 atoms): 128 s on 16 vCPUs (Intel Xeon).", "r²SCAN+rVV10 relaxation of a slab in our DFT code, 3 runs (28 to 58 atoms): 43 to 160 s each on 16 vCPUs (Intel Xeon).", "r²SCAN+rVV10 single point of a slab in our DFT code, 3 runs (28 to 58 atoms): 22 to 294 s each on 16 vCPUs (Intel Xeon)."]}